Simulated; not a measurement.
{"step": "CF2C(O)CHC(CF3)O* → CF3CCHC(CF2)O* + O*", "face": "θ-CuAl₂(001)", "about": "Part of a network of reactions for the thermal atomic layer deposition of CuAl2 on itself. The slab was cut from the crystal at rev-vdW-DF2's lattice (a = 6.044, c = 4.870 Å), and is 7.1 Å thick, with its lowest 55% of atoms held and Al outermost. In rev-vdW-DF2 it had the lowest surface energy of 29 endings of 9 low-index faces that aren't polar, each in its smallest cell, at chemical potentials midway between those of the film's equilibria with its two neighbouring solids. In rev-vdW-DF2's tests of this slab with Cl, CO and an adatom, a finer k-mesh than the energies' moved an energy of adsorption by up to 0.07 eV (5.8%), a wider cell (where the site was the same) by 0.02 eV (1.8%), and more held layers by 0.10 eV (8.0%), where the percentages are of those energies' mean size. The film is taken to be this form of the crystal, though it may grow in another, or be amorphous.", "method": "Plane-wave PAW DFT in our DFT code. rev-vdW-DF2 made the structures and vibrations, from starts that learned potentials proposed, and r²SCAN+rVV10, optB88-vdW and RPBE are single points on those structures. optB88-vdW is close kin to rev-vdW-DF2, so their agreement shows little, and RPBE has no dispersion, so it binds large fragments too weakly. A star marks what is adsorbed. Each fragment is alone in its cell on a clean face, where a film that grows is crowded and rough. Energies are electronic, with no zero-point energy unless they say so. The slab is Al80Cu30, with its lowest 60 atoms held, in a cell of 1.83 nm² by 25 Å, with a dipole correction. Its k-mesh is 2×2 shifted for structures and 3×3 for energies, which are extrapolated from a Gaussian smearing of 0.2 eV. Each energy had a search for lower electronic states. rev-vdW-DF2's also tested for a magnet, and the other methods have spin only where it found one. Wavenumbers are with the slab held still, so by the reduced mass the stretch of a bond to one of its atoms is too low, by up to about half where that atom is much the lighter. Reactants and products are each at their lowest found, and apart, from runs that aren't among those timed here. Atoms count as bonded within 1.22 times the sum of their covalent radii plus 0.1 Å, and hollows of different stacking aren't told apart.", "search": "The learned potential PET-MAD began 18 scans and 40 guesses with the bonds half made, and refined the lowest, which it also tried at 24 other places. Another learned potential climbed from 32 copies of the lowest tops. DFT tried 2 of the lowest paths, and a lower one may exist. Moves between sites and conformers are taken to be faster than the step. One calculator jumped between all these structures, which is the likely cause of any warning on its trajectory's energy.", "known_errors": ["Against 15 barriers of small molecules on Ru, Rh, Ir and NiAl, derived from measurements (three are those of functionals that match molecular beams, one of them RPBE), the mean absolute error was 0.41 eV (46% of the mean size) in rev-vdW-DF2, 0.50 (55%) in r²SCAN+rVV10, 0.35 (39%) in optB88-vdW and 0.16 (18%) in RPBE. On average rev-vdW-DF2 put the 7 from the gas 0.56 eV (77%) too low, the 5 splittings on the surface 0.29 eV (31%) too low and the 3 recombinations 0.28 eV (22%) too high. In rev-vdW-DF2, 29 differences between them of over 0.2 eV (0.87 on average) were 58% off, and 86% had the right sign. So rev-vdW-DF2 missed our pass mark (0.2 eV and 25%, with differences under 50% off and 85% right in sign). RPBE met it. Trends between faces are barely tested. No measured case had a halogen, a precursor or a large ligand, or was on Mo or a silicide.", "A random 162 steps were searched again on PET-MAD alone, about three times as hard and from another seed. In rev-vdW-DF2 its top was over 0.1 eV lower (about 14% of a typical barrier) in 24, and that much higher in 11. Only 10 of the lower ones were converged saddles that lead to the products, and those were at most 0.5 eV lower.", "As a test of the program alone, VASP made r²SCAN+rVV10 single points on the same structures for 1099 steps of smaller fragments without spin. Its barriers differed from our DFT code's by a mean 0.004 eV (0.6% of their mean size), and by at most 0.03."], "outcome": "The top is a saddle that was converged on DFT's forces, with a negative curvature along its mode. DFT relaxations from its two sides gave the structures before and after it. Those could stop at 0.05 eV/Å, so either may be a shelf and no true minimum.", "top_above_the_reactants_eV": {"rev-vdW-DF2": 0.27, "r²SCAN+rVV10": 0.3, "optB88-vdW": 0.21, "RPBE": 0.25, "range": "0.09 eV, 35% of their mean size (0.09 eV without RPBE)"}, "reaction_energy_eV": {"rev-vdW-DF2": -1.47, "r²SCAN+rVV10": -1.54, "optB88-vdW": -1.54, "RPBE": -1.42, "range": "0.12 eV, 8% of their mean size (0.07 eV without RPBE)", "signs": "agree"}, "rates": {"about": "By transition-state theory, at kT/h over the highest in free energy of the top and the two sides, with no tunnelling, diffusion or count of equivalent paths. Where two fragments meet, a constant is per site, and is to be multiplied by both coverages. The adsorbate's atoms vibrate harmonically on a rigid slab, with imaginary modes and those under 50 cm⁻¹ raised to that, which understates the entropy of what is loosely bound.", "°C": [200, 300, 400], "forward": {"rev-vdW-DF2_zero_point_change_to_the_top_eV": -0.04, "rev-vdW-DF2_prefactor_over_the_top_at_300_°C_per_s": "8.9e+12", "log10_rate_constant_per_s": {"rev-vdW-DF2": [10.4, 10.9, 11.2], "r²SCAN+rVV10": [10.1, 10.6, 11.0], "optB88-vdW": [11.0, 11.4, 11.7], "RPBE": [10.6, 11.1, 11.4], "range": [0.9, 0.8, 0.7], "range_without_RPBE": [0.9, 0.8, 0.7]}}, "backward": {"rev-vdW-DF2_zero_point_change_to_the_top_eV": 0.03, "rev-vdW-DF2_prefactor_over_the_top_at_300_°C_per_s": "7.7e+12", "log10_rate_constant_per_s": {"rev-vdW-DF2": [-6.1, -2.7, -0.4], "r²SCAN+rVV10": [-7.1, -3.6, -1.1], "optB88-vdW": [-6.2, -2.8, -0.5], "RPBE": [-5.2, -2.1, 0.2], "range": [1.9, 1.5, 1.3], "range_without_RPBE": [1.0, 0.9, 0.7]}}}, "in_rev-vdW-DF2": {"apart": {"CF2C(O)CHC(CF3)O*": "O to 1 Al; C to 1 Al (×2); C to 2 Al; O to 2 Al", "O*": "O to 3 Al", "CF3CCHC(CF2)O*": "O to 2 Al; C to 1 Al (×2); C to 2 Al; F to 1 Al"}, "along_the_path": {"before": {"eV_against_the_top_on_the_structures_mesh": -0.27, "parting_C5–O6_Å": 1.51, "bonded": "O to 1 Al; C to 1 Al (×2); C to 2 Al; O to 2 Al"}, "top": {"eV_against_the_top_on_the_structures_mesh": 0.0, "parting_C5–O6_Å": 1.92, "bonded": "O to 1 Al; C to 1 Al (×2); O to 2 Al"}, "after": {"eV_against_the_top_on_the_structures_mesh": -2.64, "parting_C5–O6_Å": 2.99, "bonded": "O to 1 Al; C to 1 Al (×3); O to 3 Al; F to 1 Al"}}, "at_the_top": {"bonds_to_the_slab_Å": {"O1–Al(s)": [1.83], "C5–Al(s)": [2.07], "O6–Al(s)": [1.81, 1.81], "C11–Al(s)": [2.16]}, "own_bonds_Å": {"O1–C2": 1.32, "C2–C3": 1.39, "C3–C5": 1.43, "C5–C7": 1.51, "C7–F8": 1.35, "C7–F9": 1.36, "C7–F10": 1.38, "C2–C11": 1.48, "C11–F12": 1.38, "C11–F13": 1.39}, "bader_charge_e": -3.45, "bader_charges_e": {"O1": -1.35, "C2": 0.65, "C3": -0.07, "C5": -0.37, "O6": -1.47, "C7": 1.69, "F8": -0.62, "F9": -0.62, "F10": -0.66, "C11": 0.6, "F12": -0.64, "F13": -0.65}, "work_function_eV": {"clean": 4.06, "with_it": 4.58}, "largest_move_of_a_slab_atom_Å": 0.43, "wavenumbers_cm-1": "287i 49 56 72 79 112 152 160 180 189 244 255 293 310 364 377 434 483 501 535 552 570 595 617 658 708 786 845 913 984 1017 1049 1075 1155 1202 1251 1357 1468 3062", "structure_Å": "O1 0.00 0.00 1.79; C2 -0.08 -1.19 2.35; C3 -1.31 -1.76 2.66; H4 -1.32 -2.62 3.34; C5 -2.53 -1.26 2.10; O6 -3.20 -2.76 1.11; C7 -3.69 -1.25 3.06; F8 -3.73 -2.29 3.93; F9 -3.61 -0.11 3.81; F10 -4.92 -1.22 2.45; C11 1.17 -1.99 2.36; F12 1.09 -3.09 3.19; F13 2.28 -1.28 2.76; Al(s) 0.77 0.40 0.18; Al(s) -2.41 -0.09 0.40; Al(s) -4.57 -2.36 -0.01; Al(s) -1.76 -3.25 0.12; Al(s) 1.25 -2.66 0.31"}}, "notes": ["Whatever has over nine atoms other than H is in a wider cell than the rest. Each energy is taken against its own cell's clean slab.", "Past the top further bonds part, to give CF2CCHC(CF2)O* + F* + O*, so the path doesn't end at the equation's products, and any backward rate follows only from detailed balance."], "run_times": ["a search for a fragment's poses with the learned potential PET-MAD (123 atoms): 1,383 s on 16 vCPUs (AMD EPYC).", "a search for a step's saddles with the learned potential PET-MAD (123 atoms): 2,482 s on 16 vCPUs (AMD EPYC).", "rev-vdW-DF2 search for a saddle and its ends in our DFT code, with the learned potential PET-MAD choosing the steps (123 atoms): 1,256 s on 16 vCPUs (AMD EPYC).", "rev-vdW-DF2 relaxation of a slab in our DFT code (110 atoms): 31 s on 16 vCPUs (AMD EPYC).", "rev-vdW-DF2 single point on a slab in our DFT code, with a search for lower electronic states, 3 runs (110 to 123 atoms): 31 to 365 s each on 16 vCPUs (AMD EPYC).", "r²SCAN+rVV10 single point on a slab in our DFT code, with a search for lower electronic states, 2 runs (110 to 123 atoms): 165 to 321 s each on 16 vCPUs (AMD EPYC).", "optB88-vdW single point on a slab in our DFT code, with a search for lower electronic states, 2 runs (110 to 123 atoms): 66 to 137 s each on 16 vCPUs (AMD EPYC).", "RPBE single point on a slab in our DFT code, with a search for lower electronic states, 2 runs (110 to 123 atoms): 41 to 107 s each on 16 vCPUs (AMD EPYC).", "searches for saddles and their ends with a learned potential, and not DFT (123 atoms): 11 s on one shared H100.", "rev-vdW-DF2 force constants of an adsorbate by finite differences in our DFT code, 3 runs (123 atoms): 671 to 845 s each on 16 vCPUs (AMD EPYC)."]}